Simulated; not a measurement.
{"formula": "LiScVF6", "space_group": "P4_2nm", "property": "Bader charges", "method": {"name": "r²SCAN+U (U = 1 eV on V), with Bader's analysis of the density", "program": "our DFT code", "known_error": "In our tests on over 100 crystals, our DFT code's and VASP's mean charges of an element differed by 0.01 e in the median, and by about 0.3 e at most, in perchlorates, where our DFT code's match a calculation with all the electrons."}, "notes": ["A Bader charge is not an oxidation state: in a salt it's usually smaller, and in an alloy it also counts how the atoms share the space.", "Our own script averages the atoms' charges, and gives any maximum of the density on a bond between two like atoms of a non-metal or metalloid to those atoms.", "The remaining notes are on the crystal's structure and ground state.", "In our tests on five chlorides and bromides, the gap in r²SCAN with a U was up to 1.5 eV too narrow. We have tested no fluoride, whose gap may be several eV too narrow.", "r²SCAN+U can choose the wrong magnetic order, or give one to a crystal that really has none."], "caution": "The crystal's structure or ground state is in some doubt; see the notes after the results.", "values": {"mean_charges_e": {"Li": 0.93, "Sc": 2.25, "V": 1.64, "F": -0.8}, "mean_basin_volumes_Å3": {"Li": 3.0, "Sc": 8.2, "V": 10.4, "F": 14.2}}, "structure": {"cell": {"a": 4.771, "c": 9.406}, "sites": [["Li", "2a", 0, 0, 0], ["Sc", "2a", 0, 0, 0.3343], ["V", "2a", 0, 0, 0.6684], ["F", "4c", 0.1934, 0.1934, 0.1706], ["F", "4c", 0.1985, 0.1985, 0.4963], ["F", "4c", 0.2001, 0.2001, 0.8364]], "relaxed_in": "r²SCAN+U (U = 1 eV on V)", "starting_structure": "a calculated one from the Alexandria database"}, "ground_state": {"method": "r²SCAN+U", "program": "our DFT code", "energy_above_hull_meV_per_atom": 10, "magnetic_order": "ferromagnetic", "kind_of_order_is_decided_in_this_method": false}, "notes_on_the_results": {"notes": ["The remaining notes are on the crystal's structure and ground state.", "The crystal lies 10 meV per atom above another structure of this formula, one built by analogy with a form of LiMnVF₆, in space group P321.", "The magnetic order is undecided, since the lowest states are too close to rank with confidence.", "The gap depends on the order: in r²SCAN+U and on the same k-points, another state, with opposed spins and no net moment, has a gap that is 0.06 eV wider."]}, "run_times": {"this_property": ["Our DFT code, r²SCAN+U single point with Bader charges (18 atoms, 192 k-points, spin-polarised): 1.7 min on 4 vCPUs (Intel Xeon)."]}}